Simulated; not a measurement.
{"formula": "WPt2", "space_group": "Immm", "property": "lattice thermal conductivity", "of": {"temperature_K": 600}, "method": {"name": "the phonons' Boltzmann equation with three-phonon, four-phonon and isotope scattering but none by electrons, and wave-like tunnelling between branches, on forces from r²SCAN", "program": "The DFT code, phono3py 4.13 and FourPhonon 1.3, with our own scripts for the force constants", "known_error": "In our test on six metals, against the lattice's part in published calculations that have the electrons' scattering, three came within 15% and three were about 2 to 4 times too high, and four carbides and nitrides that we checked for their high values were 4 to 9 times too high."}, "notes": ["The conductivity is a mean over directions, for the perfect lattice as it is at 0 K, whether or not that survives to this temperature.", "The force constants were fitted to the forces in 114 randomly displaced supercells, without the long-range forces of Born charges, which need a gap.", "In r²SCAN the crystal has no gap, or one of under 0.1 eV. Heat that electrons carry, which is most of a good metal's, is left out, and so is their scattering of phonons. In our test, InAs, InSb and black phosphorus, whose calculated gaps are under 0.1 eV, came within 13% of their measured conductivities. Cu, TiC and θ-TaN came within 15% of the lattice's part in published calculations that have that scattering, but W was 4 times as high. Al was about 2 to 3.5 times as high as published even without it.", "The strongest bonds set the cubic forces' share, which says little of a loosely held atom.", "The carriers' medians are weighted by the heat that each mode carries, and that of the free path needn't be the product of the other two. These medians follow whichever modes still carry the heat, so more scattering can raise them.", "Branches are counted from the lowest at each wavevector.", "The phonons' mesh has 5,474 wavevectors, and a listed mode's share of the heat is that of all its equivalent wavevectors together. The modes nearest Γ also stand for the longer waves that the mesh misses, so their shares, and those of the lowest frequencies, depend on the mesh. The four-phonon rates are sampled at random, so the lifetime and share of a mode that is scattered mostly that way can be far off.", "Tunnelling between branches is in the conductivity, and is left out of the shares of the heat and of the medians. Tunnelling isn't calculated again for any figure in grains, with one isotope or without four-phonon scattering.", "The grains' walls are taken to scatter every phonon.", "The heat capacity and the diffusivity too are the vibrations' alone.", "The supercells' electrons are smeared by 0.2 eV, which weakens any anomaly that comes from the Fermi surface.", "Wavevectors q are in the reciprocal axes of the conventional cell.", "The values leave out spin–orbit coupling."], "caution": "Some of these results are doubtful; see the notes after them.", "values": {"conductivity_W_per_m_K": 6.2, "conductivity_by_axis_W_per_m_K": {"a": 8.8, "b": 5.3, "c": 4.6}, "isotopically_pure_conductivity_W_per_m_K": 6.3, "conductivity_in_100_nm_grains_W_per_m_K": 5.3, "lattice_thermal_diffusivity_mm2_per_s": 2.3, "isochoric_heat_capacity_MJ_per_m3_K": 2.71, "heat_carriers": {"median_free_path_nm": 9.6, "median_speed_km_per_s": 1.8, "median_lifetime_ps": 6.0, "percent_of_heat_capacity_that_carries_half_the_heat": 7.5}, "frequency_below_which_heat_is_carried_cm-1": {"50%": 101, "90%": 139}, "percent_of_heat_by_frequency_cm-1": {"0 to 20": 4, "20 to 40": 10, "40 to 60": 9, "60 to 80": 11, "80 to 100": 16, "100 to 120": 19, "120 to 140": 22, "140 to 160": 6, "over 160": 4}, "percent_of_heat_by_branch": {"1": 18, "2": 18, "3": 28, "4": 12, "5": 11, "6": 7, "7 to 9": 6}, "modes_that_carry_the_most_heat": [{"branch": 3, "at": "q = (0, 1/17, 0)", "equivalent_wavevectors": 2, "frequency_cm-1": 24, "speed_km_per_s": 4.7, "lifetime_ps": 85, "percent_of_heat": 1.9}, {"branch": 3, "at": "q = (1/23, 0, 1/7)", "equivalent_wavevectors": 4, "frequency_cm-1": 36, "speed_km_per_s": 4.5, "lifetime_ps": 29, "percent_of_heat": 1.1}, {"branch": 3, "at": "q = (1/23, 1/17, 1/7)", "equivalent_wavevectors": 8, "frequency_cm-1": 45, "speed_km_per_s": 4.8, "lifetime_ps": 11, "percent_of_heat": 0.9}, {"branch": 3, "at": "q = (0, 0, 1/7)", "equivalent_wavevectors": 2, "frequency_cm-1": 29, "speed_km_per_s": 5.0, "lifetime_ps": 24, "percent_of_heat": 0.7}, {"branch": 1, "at": "q = (0, 0, 1/7)", "equivalent_wavevectors": 2, "frequency_cm-1": 13, "speed_km_per_s": 2.3, "lifetime_ps": 110, "percent_of_heat": 0.7}, {"branch": 3, "at": "q = (0, 1/17, 1/7)", "equivalent_wavevectors": 4, "frequency_cm-1": 39, "speed_km_per_s": 5.1, "lifetime_ps": 13, "percent_of_heat": 0.6}, {"branch": 1, "at": "q = (1/23, 0, 0)", "equivalent_wavevectors": 2, "frequency_cm-1": 11, "speed_km_per_s": 2.2, "lifetime_ps": 120, "percent_of_heat": 0.6}, {"branch": 3, "at": "q = (1/23, 1/17, 0)", "equivalent_wavevectors": 4, "frequency_cm-1": 37, "speed_km_per_s": 5.0, "lifetime_ps": 13, "percent_of_heat": 0.6}], "heat_capacity_weighted_anharmonic_linewidth_percent_of_frequency": 1.3, "cubic_forces_at_classical_thermal_displacements_percent_of_harmonic": 20, "four_phonon_percent_of_heat_carrying_phonons_scattering": 25, "tunnelling_percent_of_conductivity": 2}, "structure": {"cell": {"a": 2.773, "b": 3.954, "c": 8.3}, "sites": [["W", "2a", 0, 0, 0], ["Pt", "4i", 0, 0, 0.3369]], "relaxed_in": "r²SCAN", "starting_structure": "a calculated one from the Materials Project"}, "ground_state": {"method": "r²SCAN", "program": "dft", "energy_above_hull_meV_per_atom": 0, "magnetic_order": "none"}, "notes_on_the_results": {"notes": ["Its phonons live so long that scattering by electrons, which is left out, may well dominate. So the conductivity may be several times too high, and fall too fast with temperature.", "The conductivity would be 56% higher without four-phonon scattering, and 7% lower in the relaxation-time approximation. The rise without four-phonon scattering is more than those collisions' share suggests, partly since it rests on modes with little other scattering, which are sampled coarsely.", "Our own correction for the longest sound waves, which phono3py's mesh samples poorly, gives 4% of the conductivity.", "A separate calculation of its harmonic spectrum, by frozen waves, found no imaginary mode at its own wavevectors."]}, "run_times": {"this_property": ["Drawing of randomly displaced supercells: 1 s on 4 vCPUs (AMD EPYC).", "r²SCAN single point, 102 runs: from 10 s (21 atoms, 60 k-points) to 93 s (30 atoms, 120 k-points) on 16 vCPUs, summing to 38 min.", "r²SCAN single point, 16 runs: from 25 s to 67 s (both of those: 18 atoms, 60 k-points) on 4 vCPUs, summing to 12 min.", "phono3py and FourPhonon, phonon Boltzmann transport with three-phonon scattering and randomly sampled four-phonon processes, after a fit of force constants to given forces (3 atoms, 5,474 three-phonon q-points): 6.1 min on 16 vCPUs (AMD EPYC).", "Together these used 13 vCPU-hours."]}}